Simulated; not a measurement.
{"formula": "LiFePO4", "space_group": "Pnma", "property": "the electronic and static permittivities, Born charges and optical vibrations at Γ", "method": {"name": "the dielectric response, starting from the crystal as relaxed in PBEsol", "program": "our DFT code", "run_in": "PBEsol", "as_run": ["Our DFT code calculated the response to a field and the vibrations at Γ by perturbation theory in PBEsol, for the relaxed crystal, in its magnetic order."], "by_quantity": ["birefringence: PBEsol, of the electrons alone, at long wavelengths; in size", "refractive index: PBEsol, of the electrons alone, at long wavelengths"], "in_general": "Perturbation theory gives the electronic permittivity and, except in most magnets, the Born charges. Where it can't take the ground state's functional, another stands in. Harmonic vibrations give the ions' part. Against measurements, r²SCAN's electronic permittivity was typically 5% off (HSE06's 2%), at worst 31% high or 66% low, and the top frequency 3%. Across 120 crystals, r²SCAN's static permittivity was typically 4% off below 20, and 21% above. Our DFT code gives the electrons' response and force constants. A repeat uses VASP. Our own scripts take slopes where runs give only forces or Berry phases, impose symmetry and sum rules, find the modes, and apply Gonze and Lee's formulas.", "caveats": ["In our tests r²SCAN's ε∞ was 7% above measurement in GaAs, but 29% in Cu₂O, whose band edge has d states."]}, "notes": ["Our DFT code calculated the response to a field and the vibrations at Γ by perturbation theory in PBEsol, for the relaxed crystal, in its magnetic order."], "caution": "Some of these results are doubtful; see the notes after them.", "structure": {"cell": {"a": 10.22, "b": 5.969, "c": 4.673}, "sites": [["Li", "4a", 0, 0, 0], ["Fe", "4c", 0.2183, 0.25, 0.4773], ["P", "4c", 0.4041, 0.25, 0.9246], ["O", "4c", 0.0436, 0.25, 0.706], ["O", "4c", 0.405, 0.25, 0.2525], ["O", "8d", 0.1688, 0.5438, 0.2906]], "relaxed_in": "PBEsol", "starting_structure": "a measured one from the Crystallography Open Database"}, "values": {"electronic_permittivity": 4.44, "static_permittivity": 10.2, "refractive_index": 2.107, "birefringence": 0.218, "lowest_optical_vibration_at_Γ_in_cm⁻¹": 78, "highest_vibration_at_Γ_without_the_longitudinal_shift_in_cm⁻¹": 1069, "highest_vibration_at_Γ_with_the_longitudinal_shift_in_cm⁻¹": 1114}, "notes_on_the_results": {"notes": ["Electronic permittivity ε∞, with the ions held: 4.63 along a, 4.80 along b and 3.90 along c, with a mean of 4.44. Well below the gap and above the vibrations, the mean gives a refractive index of 2.107, and the birefringence is 0.218. In PBEsol, whose gaps are usually too narrow, the least direct gap is only 0.30 eV, so the index and the figures that follow from it may be too large. In our tests r²SCAN's ε∞ was 7% above measurement in GaAs, but 29% in Cu₂O, whose band edge has d states.", "Born charges in e, as means over directions: Li +1.13 (principal values +0.85, +1.18 and +1.35), Fe +2.41 (principal values +2.03, +2.45 and +2.74), P +3.56, O1 −1.74 (principal values −2.50, −1.41 and −1.31), O2 −1.64 (principal values −2.37, −1.37 and −1.19), O3 −1.86 (principal values −2.70, −1.74 and −1.13).", "Static permittivity, with the ions free and the cell held: 11.2 along a, 10.4 along b and 9.03 along c, with a mean of 10.2. Of the 5.76 that the ions add to the mean, 1.38 comes from the vibration at 214 cm⁻¹ (kinetic energy 53% Li, 26% O and 14% Fe), 0.74 from that at 347 cm⁻¹ (58% Li and 34% O) and 0.50 from that at 231 cm⁻¹ (50% O, 31% Li and 13% Fe). The lowest vibration that adds 0.1 or more is at 188 cm⁻¹ (60% O, 26% Fe and 12% Li), and adds 0.29. The polar vibrations' mean frequency, weighted by what each adds and taken over inverse squares, is 267 cm⁻¹.", "Optical vibrations at Γ, without the longitudinal shift, run from 78 to 1069 cm⁻¹, and number 81. The lowest one's kinetic energy is 42% O, 24% Fe, 22% P and 11% Li, and the highest one's 56% O and 43% P. With the field that a long polar wave brings, the highest frequency in any direction is 1114 cm⁻¹."], "on_the_method": {"caveats": ["In PBEsol, whose gaps are usually too narrow, the least direct gap is only 0.30 eV, so the index and the figures that follow from it may be too large."]}}, "run_times": {"this_calculation": ["Our DFT code, PBEsol DFPT Γ-point phonons, permittivity and Born charges with their ground state (28 atoms, 140 k-points, 560-point k-mesh for the field's response in a reduced basis, spin-polarised): 54 min on 16 vCPUs (AMD EPYC)."]}}